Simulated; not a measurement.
{"formula": "PtSiSb", "space_group": "Pbca", "property": "electronic permittivity and Born charges", "method": {"name": "HSE06 perturbation theory, with the ions held, on the structure from r²SCAN", "program": "dft", "known_error": "In our tests of HSE06 on 19 crystals without moments, the electronic permittivity was typically 2% from the measured one, and at worst 35% too low."}, "notes": ["The structure's stability wasn't tested in HSE06.", "The values leave out spin–orbit coupling."], "caution": "Some of these results are doubtful; see the notes after them.", "values": {"electronic_permittivity": null, "refractive_index": null, "principal_refractive_indices": null, "birefringence": null, "reflectance_below_the_gap": null, "electronic_polarisability_Å3_per_formula_unit": null, "electronic_permittivity_tensor": null, "born_charges_e": null}, "structure": {"cell": {"a": 6.358, "b": 6.375, "c": 11.552}, "sites": [["Pt", "8c", 0.0114, 0.1188, 0.1064], ["Si", "8c", 0.1449, 0.7344, 0.5739], ["Sb", "8c", 0.1161, 0.0066, 0.3271]], "relaxed_in": "r²SCAN", "starting_structure": "a measured one from the Crystallography Open Database"}, "ground_state": {"method": "r²SCAN", "program": "dft", "energy_above_hull_meV_per_atom": 0, "magnetic_order": "none"}, "notes_on_the_results": {"notes": ["The numbers that follow are only as calculated, and are too unsure to count as results. The response to a field didn't converge with the k-points of our usual mesh, and no finer one was run.", "Electronic permittivity ε∞, with the ions held: 21.49 along a, 19.02 along b and 19.97 along c, with a mean of 20.16. Well below the gap and above the vibrations, the mean gives a refractive index of 4.490, and the birefringence is 0.274.", "Born charges in e, as means over directions: Pt −4.68 (principal values −5.43, −4.69 and −3.92), Si +2.89 (principal values +1.85, +3.16 and +3.65), Sb +1.79 (principal values +1.01, +2.02 and +2.34).", "Where the gap without exact exchange is narrow or closed, as it is here, HSE06's electronic permittivity can be far off.", "The remaining notes are on the crystal's structure and ground state.", "The ground state's band edges weren't searched for again with spin–orbit coupling, so its gap with that may be too wide.", "Without spin–orbit coupling, a narrow gap in r²SCAN of a compound of Sb, Te, Hg or Tl can be too wide as well as too narrow."]}, "run_times": {"this_property": ["HSE06 single point (24 atoms, 18 k-points): 85 s on 16 vCPUs (Intel Xeon).", "HSE06 DFPT permittivity and Born charges with their ground state (24 atoms, 18 k-points): 42 min on 32 vCPUs (Intel Xeon).", "Together these used 23 vCPU-hours."]}}